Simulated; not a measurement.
{"formula": "Sm3(BO3)S3", "space_group": "P-1", "property": "band gap under pressure", "method": {"name": "r²SCAN, from cells of slightly less and more volume with the shape and atoms relaxed, at 0 K", "program": "our DFT code", "known_error": "In our tests of r²SCAN on nine mostly stiff crystals without moments, the gap's dE/d ln V was on average 1.0 eV from the measured one and its dE/dP 7 meV per GPa, though a soft crystal's error per GPa can be many times that; none of those tests used our PAW files with 4f in the core."}, "notes": ["With 4f held in the core, the band edges are those of the other electrons, and the real crystal may have a 4f level between them.", "The remaining notes are on the crystal's structure and ground state.", "Sm is calculated as trivalent, with its 4f electrons held in the core, so their moment and levels are left out. Its PAW file is pslibrary's, regenerated with an added f projector that was set by agreement with VASP.", "Sm's empty 4f level may really lie below the conduction band, and narrow the gap.", "The gap in r²SCAN is typically 20 to 30% too narrow, by our tests."], "structure": {"cell": {"a": 4.03, "b": 7.663, "c": 11.272, "alpha": 91.27, "beta": 91.21, "gamma": 90.53}, "sites": [["Sm", "2i", 0.2258, 0.2408, 0.0051], ["Sm", "2i", 0.2302, 0.6302, 0.677], ["Sm", "2i", 0.2636, 0.1397, 0.6481], ["B", "2i", 0.3912, 0.5587, 0.1483], ["O", "2i", 0.2657, 0.6261, 0.0451], ["O", "2i", 0.2787, 0.4017, 0.1892], ["O", "2i", 0.324, 0.365, 0.8027], ["S", "2i", 0.2372, 0.6261, 0.4172], ["S", "2i", 0.2524, 0.9402, 0.8606], ["S", "2i", 0.2535, 0.1159, 0.3949]], "relaxed_in": "r²SCAN", "starting_structure": "a calculated one from the Materials Project"}, "values": {"gap_slope_with_pressure_meV_per_GPa": -23.0, "gap_slope_with_log_volume_eV": 2.25, "least_direct_gap_slope_with_log_volume_eV": 2.17, "hydrostatic_bulk_modulus_GPa": 97.9}, "ground_state": {"method": "r²SCAN", "program": "our DFT code", "energy_above_hull_meV_per_atom": 0, "band_gap_eV": 1.84, "magnetic_order_without_4f_moments": "none"}, "notes_on_the_results": {"notes": ["With 2% less and more volume (steps of 0.02 in ln V), and the shape and atoms relaxed, the pressure changes by +2.05 and −1.87 GPa, which is a bulk modulus of 97.9 GPa. Each 1% of volume changes a by 0.35%, b by 0.35% and c by 0.30%, and the angles too.", "The r²SCAN gap changes by −47 meV when squeezed and by +43 meV when stretched, so dE/d ln V is 2.25 eV and dE/dP is −23.0 meV per GPa.", "The least direct gap changes by −45 meV when squeezed and by +42 meV when stretched, so its dE/d ln V is 2.17 eV and its dE/dP is −22.2 meV per GPa."]}, "run_times": {"this_property": ["Our DFT code, r²SCAN relaxation in a fixed cell, 9 runs (20 atoms, 120 k-points): from 33 s (3 steps) to 51 s (6 steps) on 16 vCPUs (AMD EPYC), summing to 6.2 min.", "Our DFT code, r²SCAN single point with band energies, 3 runs (20 atoms, 24 k-points): from 8 s to 14 s (both of those: bands at 45 k-points) on 16 vCPUs (AMD EPYC), summing to 31 s.", "Together these used 1.8 vCPU-hours."]}}